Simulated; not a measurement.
{"property": "adsorption energy", "adsorbate": "SiMe4", "adsorbate_name": "tetramethylsilane", "adsorbate_formula": "C4H12Si", "surface": "TiN(111), with a full layer of O in the places of the next N, and H on one O in three", "series": ["Adsorption of trimethylsilyl compounds, Me3SiX, on TiN(111), with a full layer of O in the places of the next N, and H on one O in three, changing the group X", "Adsorption of the methylchlorosilanes on TiN(111), with a full layer of O in the places of the next N, and H on one O in three, changing the number of Cl", "Adsorption of the methylsilanes on TiN(111), with a full layer of O in the places of the next N, and H on one O in three, changing the number of methyl groups", "Adsorption of the compounds SiX4 on TiN(111), with a full layer of O in the places of the next N, and H on one O in three, changing the ligands", "Adsorption of SiMe4 on the metals, nitrides and oxides that meet in selective deposition, changing the surface", "Adsorption of SiMe4 on TiN(111), changing how the surface is ended"], "definition": "The energy of the slab with one adsorbate, less those of the relaxed clean slab and the free adsorbate, so that a negative one means binding. It has no zero-point, thermal or spin–orbit term.", "method": "Plane-wave PAW DFT, with a dipole correction and Gaussian smearing of 0.2 eV, extrapolated to none. r²SCAN+rVV10 relaxed the slabs at a cutoff of 570 eV with a shifted 2×2 mesh, and their energies are single points with a shifted 3×3 mesh. rev-vdW-DF2 and vdW-DF2 each relaxed the lowest structure and its references again, with no search of its own (so a looser form may be lower in it) and with the slab scaled to its own lattice, at 510 eV (570 for vdW-DF2). The free adsorbate is in a box, at Γ with 0.01 eV of smearing, relaxed from a conformer that the learned potential OrbMol chose. The DFT code's cutoffs are the middle of a smooth edge, and its single points have its search for lower electronic states. The slab's runs have no spin.", "slab": "The slab was cut from the bulk crystal, with 7 atomic layers, of which 4 are Ti. The lowest 3 are held at the bulk's places. A held layer of O covers its back. Its cell has 48 Ti, 36 N, 24 O and 4 H, and one adsorbate on one side, which is 1.08 per nm².", "search": "The learned potential PET-MAD with D3 and another learned potential proposed poses from 240 starts and 48 further moves. DFT took a few steps in 10 trials, and went on to relax 4. The search was for the whole molecule, and didn't look for its reactions, whose products may lie much lower. Starts were put in contact, so a barrier may lie between the gas and a structure here.", "known_errors": "This sort of face wasn't checked against measurements. On others r²SCAN+rVV10 mostly bound small adsorbates too strongly, with mean errors of 23% for atoms, radicals and CO on bare metals, 31% for other molecules there and 41% on bare conducting compounds. Against the RPA on its own structures, on Cu, Ru, Mo and TiN, r²SCAN+rVV10 bound molecules more strongly by 0.42 eV on average (44%, in 38 cases), and atoms and radicals by 0.45 eV (12%, in 17). rev-vdW-DF2 did so by 21% and 13%. In 70 random cases, two searches that were at least as thorough as this one differed by over 0.05 eV in five (by up to 1.2 eV, or about 50%), and in a sixth only one of them found a minimum with the molecule whole. So a lower structure is missed in a few per cent or more. In 25 cases, 1.3 to 2 times the area moved the energy by 0.02 eV on average (1%), and 0.19 at most. On ten metallic faces two more held layers moved CO's and O's energies by 0.06 eV on average (2%), and by 0.13 at most.", "notes": ["The full, ordered layer is an idealised ending."], "adsorption_energy_eV": {"r²SCAN+rVV10": -0.53, "rev-vdW-DF2": -0.46, "vdW-DF2": -0.47}, "agreement": "The 3 functionals agree on the sign. They span 0.07 eV, or 13% of r²SCAN+rVV10's value.", "log10_of_the_desorption_rate_per_s": {"about": "Only an estimate, which takes the binding energy for the barrier. Its prefactor of 1e16 per second is assumed, and could be off by two or three powers of ten. Each 0.1 eV of error in the energy is about another, and r²SCAN+rVV10 mostly binds too strongly, so the true rate is probably higher, and may lie outside the range. A reaction may come first.", "150 °C": {"r²SCAN+rVV10": 10, "range_over_the_functionals": [10, 11]}, "300 °C": {"r²SCAN+rVV10": 11, "range_over_the_functionals": [11, 12]}}, "in_r²SCAN+rVV10": {"geometry": {"about": "A bond here is a distance within 0.4 Å of the sum of two covalent radii, or 0.3 Å with H.", "binding": "No atom of it is within bonding distance of the surface, and it has no ordinary hydrogen bond.", "pair_that_comes_nearest_to_a_bond_ang": {"adsorbate H to surface H": 2.04}, "height_of_its_lowest_C_over_the_outermost_O_ang": 3.06, "largest_move_in_the_slab_but_for_H_ang": {"O": 0.01}, "shortest_distance_to_its_periodic_images_ang": 6.04}, "parts_of_the_energy_eV": {"straining_the_slab": 0.0, "straining_the_adsorbate": 0.05, "between_its_periodic_images_without_the_slab": -0.01, "joining_the_two_in_those_shapes": -0.57}, "rVV10's_term_within_the_whole_eV": -0.35, "bader_charges_e": {"net_on_the_adsorbate's_atoms": 0.03}, "dipole_of_the_free_adsorbate_debye": 0.0, "work_function_clean_and_covered_eV": [3.53, 3.49], "other_relaxed_structures": [{"binding": "No atom of it is within bonding distance of the surface, and it has no ordinary hydrogen bond.", "energy_from_the_same_zero_eV": -0.5}], "structure": {"about": "In Å, from the slab's nearest atom, with z along the outward normal.", "cell_ang": [[10.347, 0.0, 0.0], [-5.174, 8.961, 0.0], [0.0, 0.0, 31.0]], "adsorbate": ["Si 0.02 -2.97 2.67", "C -0.70 -1.36 2.03", "H -1.60 -1.06 2.58", "H -1.00 -1.48 0.98", "H 0.02 -0.54 2.12", "C -1.01 -4.40 2.03", "H -0.75 -4.59 0.99", "H -0.81 -5.32 2.59", "H -2.08 -4.18 2.12", "C 1.78 -3.14 2.03", "H 2.48 -2.51 2.58", "H 1.82 -2.83 0.98", "H 2.13 -4.18 2.13", "C 0.02 -2.96 4.54", "H -0.99 -2.91 4.94", "H 0.57 -2.11 4.93", "H 0.49 -3.87 4.94"], "nearest_atoms_of_the_slab": ["H 0.00 0.00 0.00", "H -2.54 -4.48 0.00", "H 2.62 -4.44 0.00", "O -2.55 -1.48 -1.07", "O 2.61 -1.48 -1.07", "O 0.03 -5.95 -1.07", "O -2.56 -4.46 -0.96", "O 0.03 0.02 -0.96", "O 2.62 -4.46 -0.96", "O 0.03 -2.97 -1.07", "Ti -1.65 -2.90 -2.09", "Ti 0.93 -1.54 -2.10", "Ti 0.81 -4.46 -2.10", "Ti 3.52 -2.90 -2.09", "Ti -1.77 0.02 -2.09", "Ti -1.66 -6.02 -2.09"]}}, "as_the_other_functionals_relaxed_it": {"rev-vdW-DF2": {"lattice_longer_by_percent": 0.1, "distance_from_its_H_to_H_ang": 2.09}, "vdW-DF2": {"lattice_longer_by_percent": 2.5, "distance_from_its_H_to_H_ang": 2.14}}, "orbital_levels_from_the_vacuum_eV": {"about": "An empty level within 1.2 eV of the vacuum is left out.", "r²SCAN+rVV10": {"free_adsorbate": {"highest_filled": -7.26}}}, "runs_below": "They are those on the slab with its adsorbate, and any that ran out of memory. The references' had like inputs, and are left out with their warnings. The first steps were stopped after six on purpose, which the DFT code can call a failure.", "run_times": ["relaxations with a learned potential, and not DFT (129 atoms): 40 s on one shared H100.", "search for poses with the learned potential PET-MAD-S 1.6.0 and D3 (129 atoms): 1,391 s on 16 vCPUs (AMD EPYC).", "r²SCAN+rVV10 first steps from several poses in the DFT code, 3 runs (129 atoms): 735 to 1,934 s each on 8 vCPUs (AMD EPYC, Intel Xeon).", "r²SCAN+rVV10 relaxation, 3 runs (129 atoms): 97 to 194 s each on 8 vCPUs (AMD EPYC, Intel Xeon).", "run in the DFT code that needed more memory, 2 runs: 444 to 566 s each on 8 vCPUs (AMD EPYC).", "r²SCAN+rVV10 single point (129 atoms): 634 s on 16 vCPUs (Intel Xeon).", "r²SCAN+rVV10 single point, 3 runs (129 atoms): 507 to 767 s each on 8 vCPUs (AMD EPYC, Intel Xeon).", "rev-vdW-DF2 relaxation (129 atoms): 442 s on 8 vCPUs (AMD EPYC).", "rev-vdW-DF2 single point (129 atoms): 134 s on 8 vCPUs (AMD EPYC).", "vdW-DF2 relaxation (129 atoms): 926 s on 8 vCPUs (AMD EPYC).", "vdW-DF2 single point (129 atoms): 127 s on 16 vCPUs (AMD EPYC)."]}